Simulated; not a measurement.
{"material": "amorphous Si₆₆Ti₂₅Sr₉ oxide", "nominal_atomic_percent": {"O": 65.64, "Si": 22.68, "Sr": 3.09, "Ti": 8.59}, "how_its_cells_were_made": "The learned potential PET-MAD-S 1.6 cooled 6 melts of about 100 atoms (starting temperature 3800 to 4300 K) at 83 to 94 K/ps, with its pressure corrected to DFT's, to 45% of their starting temperature, and then to 300 K in a few ps. VASP, in r²SCAN+rVV10 without spin, then relaxed each glass's atoms and volume at 0 K. Springs kept the hot anions from pairing. So fast a quench leaves more disorder than a real glass has, and the composition may really crystallise or unmix.", "cells": 6, "density": {"method": "The volume that VASP's r²SCAN+rVV10 gave after the learned potential's quench.", "known_error": "It was 4% from the measured density (root mean square) in 45 oxide glasses and dense films.", "g_per_cm3": 2.77}, "thermal_conductivity": {"method": "Calculated by the harmonic theory of Allen and Feldman, in r²SCAN+rVV10 without spin, by our plane-wave PAW DFT code. That relaxed each cell's atoms again at its volume, to 0.003 eV/Å, and found its force constants by perturbation theory, at 500 eV and Γ. They were interpolated to 4×4×4 wavevectors, with the long-ranged forces of the Born charges. A mode's diffusivity sums its couplings to the others by the heat flux, and we gave that sum's delta function a Gaussian's standard deviation of 1.3 to 1.4 meV, which is four spacings of the lower half of the modes. The modes have Bose–Einstein statistics, and the structure is frozen at every temperature. Anharmonicity, the long free paths of sound waves, any electrons' heat and a film's interfaces are left out.", "known_error": "It usually reads low, and it failed its check on films. For about 55 bulk oxide glasses at room temperature, it gave a median 0.8 of the measured value, and 0.65 to 1.1 for eight in ten. About a quarter of those were measured as diffusivities, which we multiplied by our own heat capacities. For 19 oxide and nitride films the median was 0.8 too, but that range was 0.5 to 1.6, and it predicted the changes between one laboratory's films no better than assuming none. In–Zn and In–Ga–Zn oxides read 0.45 to 0.75, and no oxide of Hf or Zr could be checked. Other temperatures are nearly unchecked, and the cold values can be much lower still, as Si₃N₄'s was at 100 K.", "numerical_tests": "In tests on three to fourteen oxide cells each, other k-points, a higher cutoff or HSE06 moved the value at 300 K by under 2%. Twice the atoms moved Al₂O₃'s by 2%, and SiO₂'s by −1 ± 8%. VASP's force constants, with our own sum, agreed within 3% in two cells.", "cautions": ["Some of these results are doubtful; see the notes after them."], "at_300_k_w_per_m_k": 0.844, "its_standard_error_over_the_cells": 0.02, "by_cell_at_300_k_w_per_m_k": {"1": 0.761, "2": 0.856, "3": 0.872, "4": 0.912, "5": 0.837, "6": 0.827}, "thermal_diffusivity_at_300_k_mm2_per_s": 0.453, "by_temperature_w_per_m_k": {"100 K": 0.441, "150 K": 0.6, "200 K": 0.708, "250 K": 0.786, "300 K": 0.844, "400 K": 0.925, "500 K": 0.976, "600 K": 1.01}, "notes_on_the_results": {"cautions": ["In cell 3, some interpolated modes away from Γ are imaginary, and are left out."]}}, "minimum_thermal_conductivity": {"method": "Cahill and Pohl's formula, for comparison, with the speeds of sound from Voigt's averages of VASP's r²SCAN+rVV10 elastic constants. For those a learned potential proposed how the ions follow a strain.", "known_error": "For about 75 oxides and nitrides, the value at 300 K was a median 1.0 times the measured one, and 0.7 to 1.6 for eight in ten. Such cells' Young's moduli average about a fifth under the measured ones, so the speeds are probably a tenth low.", "longitudinal_and_transverse_speeds_km_per_s": [5.33, 3.14], "at_300_k_w_per_m_k": 0.98, "at_high_temperature_w_per_m_k": 1.1}, "thermodynamics": {"method": "Our harmonic sums over the same r²SCAN+rVV10 modes of our DFT code, at constant volume.", "known_error": "They weren't checked against measurements. They leave out anharmonicity, expansion, the glass transition and the configurational entropy.", "heat_capacity_j_per_g_k": {"100 K": 0.259, "150 K": 0.395, "200 K": 0.506, "250 K": 0.598, "300 K": 0.673, "400 K": 0.784, "500 K": 0.857, "600 K": 0.906}, "vibrational_entropy_at_300_k_j_per_k_and_mole_of_atoms": 16.0, "zero_point_energy_mev_per_atom": 93.7}, "vibrations": {"method": "Our sums over the same harmonic r²SCAN+rVV10 modes and Allen–Feldman diffusivities of our DFT code, with the cells pooled. A participation ratio is 1 where all atoms share a mode's energy equally.", "known_error": "They weren't checked against measurements. In four cells of various glasses, VASP's wavenumbers agreed within about 5 cm⁻¹ (root mean square). So small a cell describes the lowest band poorly, and overstates a localised mode's participation ratio.", "columns": ["per cent of the modes", "their mean diffusivity in mm²/s", "per cent of the conductivity at 300 K", "their mean participation ratio at Γ", "per cent of the infrared intensity at Γ, by the Born charges of every cell"], "by_wavenumber_per_cm": {"0 to 100": [7.6, 0.762, 19.9, 0.32, 0.3], "100 to 200": [13.4, 0.649, 28.8, 0.45, 0.9], "200 to 300": [13.4, 0.503, 20.9, 0.46, 2.1], "300 to 400": [13.2, 0.356, 13.0, 0.44, 6.5], "400 to 500": [10.9, 0.277, 7.2, 0.4, 10.4], "500 to 600": [6.5, 0.264, 3.5, 0.34, 5.6], "600 to 700": [6.1, 0.211, 2.1, 0.28, 6.1], "700 to 800": [6.3, 0.191, 1.6, 0.24, 8.4], "800 to 900": [4.3, 0.125, 0.6, 0.14, 10.5], "900 to 1000": [6.4, 0.201, 1.0, 0.17, 26.1], "1000 to 1100": [6.7, 0.247, 0.9, 0.19, 15.8], "1100 to 1200": [4.8, 0.248, 0.5, 0.14, 6.6], "1200 to 1300": [0.6, 0.145, 0.0, 0.03, 0.9]}}, "dielectric_response": {"method": "Perturbation theory in r²SCAN+rVV10 by our DFT code, on a shifted 2×2×2 mesh, with the ions' part from the harmonic modes at Γ. One soft mode can dominate that part in a cell, so these are medians over every cell.", "known_error": "These weren't themselves checked against measurements. In 356 oxide cells both constants were a median 2% above those of a method in VASP, whose static constant erred by about 25% against measured oxides. That one was 1.6 to 1.8 times too high for five of nine films with much La or Zr, and only 0.4 to 0.6 of the four highest measured constants, those of Nb₂O₅, SrTa₂O₆, LaLuO₃ and a bismuth borate.", "electronic_dielectric_constant": 2.76, "static_dielectric_constant": 7.05, "mean_born_charges_e": {"O": -1.85, "Si": 3.47, "Sr": 2.5, "Ti": 4.07}}, "run_times": ["r²SCAN+rVV10 relaxation, perturbation theory with a field and Allen–Feldman sums in our DFT code, 6 runs (99 to 102 atoms): 354 to 475 s each on 16 vCPUs (AMD EPYC)."]}